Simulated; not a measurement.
{"formula": "YMn8Fe4", "space_group": "Cm", "property": "surface energy and work function", "of": {"face": "(2 0 -1)", "terminations": ["YFe2, with 2 Mn at 1.36 Å, Mn at 2.12 Å and Mn at 2.30 Å beneath it as cut", "2 Mn, with Mn at 0.81 Å beneath it as cut"]}, "method": {"name": "r²SCAN on a slab", "program": "dft", "known_error": "In our r²SCAN tests on four faces of Fe and Ni, work functions were 0.25 to 1.0 eV too low, and Fe's mean surface energy matched measurement; other magnets' are untested."}, "notes": ["The slab was started in the crystal's magnetic order, and no other was tried at the face.", "The surface stress is rough: in our test on one face of a metal, it went from 0.8 to 1.9 N/m with the mesh and the thickness.", "The moments are sizes, for each element's outermost atoms, however deep those lie. Each is within a sphere whose radius is about 0.4 of its atom's shortest bond, so a change in that bond at the face changes the value by that alone.", "The cut breaks 26.7 Mn–Fe (2.49 to 2.65 Å), 20.0 Y–Mn (3.00 to 3.13 Å), 6.7 Mn–Mn (2.67 to 2.70 Å) and 6.7 Y–Fe (3.28 Å) bonds per nm², for the two new faces together.", "The slab's two sides differ, so its energy and stress are their means, and any pair of numbers is in the order of the terminations.", "The slab is bare and stoichiometric. A learned potential (PET-OMat) chose its cut and starting positions, from which r²SCAN relaxed it, with its middle held. A reconstruction may have been missed, and no other thickness was tried.", "The remaining notes are on the crystal's structure and ground state.", "r²SCAN puts the magnetic metals Cr, Fe and Co too low in energy beside many of their compounds, so one that has been made can seem unstable, most of all where that element is among its competing phases.", "r²SCAN can give a metal moments that are too large, or that the real one lacks, and can choose the wrong order.", "r²SCAN's large moments on Mn made several metals' volumes over 5% too large in our tests."], "values": {"mean_surface_energy_J_per_m2": 1.81, "work_function_eV": [3.48, 3.92], "mean_tensile_surface_stress_averaged_over_directions_N_per_m": 1.0, "outer_atoms_move_out_from_slab_middle_A": [{"Y": -0.04, "Fe": -0.04}, {"Mn": {"least": -0.02, "greatest": 0.11}}], "moment_within_spheres_of_topmost_atoms_μB": [{"Fe": 2.93, "Mn": {"least": 3.2, "greatest": 3.56}}, {"Fe": 2.31, "Mn": 4.11}], "their_moment_within_spheres_in_the_crystal_μB": [{"Fe": 1.96, "Mn": {"least": 3.22, "greatest": 3.57}}, {"Fe": 2.35, "Mn": 3.45}]}, "structure": {"cell": {"a": 12.396, "b": 4.834, "c": 8.734, "beta": 134.78}, "sites": [["Y", "2a", 0, 0, 0], ["Mn", "2a", 0.0006, 0, 0.6451], ["Mn", "2a", 0.0126, 0, 0.3712], ["Mn", "2a", 0.2847, 0, 0.7947], ["Mn", "2a", 0.3554, 0, 0.3706], ["Mn", "2a", 0.507, 0, 0.8043], ["Mn", "2a", 0.5086, 0, 0.2376], ["Mn", "2a", 0.6392, 0, 0.654], ["Mn", "2a", 0.7244, 0, 0.2389], ["Fe", "4b", 0.2546, 0.2443, 0.0152], ["Fe", "4b", 0.2612, 0.2508, 0.5286]], "relaxed_in": "r²SCAN", "starting_structure": "a calculated one from the Materials Project", "slab": {"atoms": 26, "thickness_A": 12.4, "surface_cell": {"a": 4.83, "b": 6.65, "gamma": 68.7}}}, "ground_state": {"method": "r²SCAN", "program": "dft", "energy_above_hull_meV_per_atom": 66, "magnetic_order": "ferrimagnetic"}, "notes_on_the_results": {"notes": ["Another cut of this face gives 1.91 J/m², as the mean of its two sides.", "The remaining notes are on the crystal's structure and ground state.", "The crystal's relaxation began in space group I4/mmm with 13 atoms in the primitive cell, and didn't keep that symmetry."]}, "run_times": {"this_property": ["The learned potential PET-OMat, first guess at the structure, which DFT may not use (13 atoms): 9 s on 4 vCPUs (AMD EPYC).", "The learned potential PET-OMat, screening and relaxations of candidate slabs, 4 runs (at most 96 atoms): from 57 s (1 face) to 4.5 min (13 faces) on 16 vCPUs, summing to 8.3 min.", "r²SCAN relaxation in a fixed cell, 6 runs (spin-polarised, cell with vacuum): from 2.1 min (26 atoms, 64 k-points, 6 steps) to 4.9 min (39 atoms, 40 k-points, 7 steps) on 16 vCPUs (AMD EPYC), summing to 21 min.", "r²SCAN single point, 9 runs (spin-polarised): from 2.4 min (26 atoms, 144 k-points, cell with vacuum) to 4.6 min (13 atoms, 1,584 k-points) on 16 vCPUs (AMD EPYC), summing to 30 min.", "Together these used 16 vCPU-hours.", "These runs were for 6 cuts of its faces together."]}}